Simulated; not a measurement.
{"formula": "Ba2IrPt3Ge4", "space_group": "P-4m2", "property": "Bader charges", "method": {"name": "r²SCAN, with Bader's analysis of the density", "program": "our DFT code", "known_error": "In our tests on over 100 crystals, our DFT code's and VASP's mean charges of an element differed by 0.01 e in the median, and by about 0.3 e at most, in perchlorates, where our DFT code's match a calculation with all the electrons."}, "notes": ["Sites are numbered by element in the order of the structure's list, and are given only where an element's atoms differ by 0.05 e or more.", "A Bader charge is not an oxidation state: in a salt it's usually smaller, and in an alloy it also counts how the atoms share the space.", "Our own script averages the atoms' charges, and gives any maximum of the density on a bond between two like atoms of a non-metal or metalloid to those atoms.", "Electrons between the atoms, as in an electride, count as an atom's unless the density has a maximum there.", "The values leave out spin–orbit coupling."], "caution": "The crystal's structure or ground state is in some doubt; see the notes after the results.", "structure": {"cell": {"a": 4.415, "c": 10.602}, "sites": [["Ba", "2g", 0, 0.5, 0.2549], ["Ir", "1a", 0, 0, 0], ["Pt", "1b", 0.5, 0.5, 0], ["Pt", "2g", 0, 0.5, 0.6188], ["Ge", "1c", 0.5, 0.5, 0.5], ["Ge", "1d", 0, 0, 0.5], ["Ge", "2g", 0, 0.5, 0.8795]], "relaxed_in": "r²SCAN", "starting_structure": "a calculated one from the Alexandria database"}, "values": {"mean_charges_e": {"Ba": 1.29, "Ir": -0.75, "Pt": -1.01, "Ge": 0.3}, "charges_of_unlike_sites_e": {"Pt1": -0.79, "Pt2": -1.13, "Ge1": 0.35, "Ge2": 0.35, "Ge3": 0.25}, "mean_basin_volumes_Å3": {"Ba": 23.4, "Ir": 22.8, "Pt": 23.8, "Ge": 16.4}}, "ground_state": {"method": "r²SCAN", "program": "our DFT code", "energy_above_hull_meV_per_atom": 71, "magnetic_order": "antiferromagnetic", "kind_of_order_is_decided_in_this_method": false}, "notes_on_the_results": {"notes": ["The remaining notes are on the crystal's structure and ground state.", "The magnetic order is undecided, since the lowest states are too close to rank with confidence. Only some starts reach its moments, and DFT often gives such a metal moments that the real one lacks, so this one's may not be real.", "Spin–orbit coupling takes the ground state's largest spin moment from 0.23 to 0.16 μB."]}, "run_times": {"this_property": ["Our DFT code, r²SCAN single point with Bader charges (20 atoms, 243 k-points, spin-polarised): 85 s on 16 vCPUs (AMD EPYC)."]}}